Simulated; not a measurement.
{"material": "amorphous SiO₂/largely crystalline HfO₂ with an oxide layer of 75% Gd and 25% V", "family": "dipole layers between amorphous silica and largely crystalline hafnia", "design": {"dopant": "V", "codopant": "Gd", "share": 75}, "added_cations_1e14_per_cm2": {"Gd": 5.44, "V": 1.81}, "method": "Learned potentials made this structure. NEP89 quenched the two films, and PET-MAD relaxed them, and then, with every mass set to 25 u, melted the middle of the stack at 5000 K, held it at 3200 K for 4.5 ps, cooled it to 1400 K in 9 ps and then to 100 K, and relaxed it. r²SCAN in VASP at 420 eV (PAW, Γ point, dipole correction) then relaxed it for up to 12 steps, towards 0.12 eV/Å. Atoms tagged 0 stayed where the potentials put them, and those tagged 2 moved as one body. A threshold shift is the vacuum step of a blank, which is the same stack with a layer of HfO₂, less this stack's. The learned potential is poor for open 4f shells, so it melted Y in place of Gd, and only the DFT relaxation tells the two apart. There Gd is trivalent, with its 4f electrons held in the core, so their levels are left out of the gap. Our DFT code has no PAW file of Eu, Gd or Yb with 4f in the core, so VASP calculated these cells. The undoped ones are our DFT code's.", "check_against_measurements": "This method missed its check: for six elements, differences between mean shifts were 0.32 V off, where 0.25 was allowed and predicting no change gives 0.44. That supports a large change's direction, and not its size. The other quantities are unchecked. Measured with Gd alone, in other stacks: about −0.35 V from a cap of unknown dose, though +0.11 V without the gate's silicon overlayer (Caraveo-Frescas et al., Applied Physics Letters, 2012). No measured shift was compared for V.", "limits": "There is no silicon channel, gate metal or fixed charge, and the layer was put at the interface by hand. The potentials have no explicit long-range electrostatics. PET-MAD's energies favour large dipoles more than r²SCAN's do, so it probably exaggerates differences between layers. The slab's free faces can set its gap. The melt's height is fixed by an assumed volume for each oxide, which the added thickness mostly repeats.", "note": "This is one small glass. Its step scatters from glass to glass by 0.6 to 1.2 V, depending on the layer, so only the mean of many is a prediction. A state's shares are of its weight inside VASP's PAW spheres, and another division would give other shares.", "zero_of_the_shifts": "The blank only adds HfO₂ to HfO₂, which should shift nothing, yet its vacuum step lies 0.26 ± 0.05 V from that of the stack with no layer, for an unknown cause. So the zero of these shifts is unsure by about that much, and those from the blank were mostly more negative than the measured ones.", "threshold_shift_of_all_cells_V": {"mean": -0.349, "standard_error": 0.066, "cells": 128, "mean_from_the_stack_with_no_layer": -0.084}, "r2SCAN": {"vacuum_step_hafnia_less_silica_eV": -1.09, "slab_gap_eV": 2.846, "highest_filled_state_shares": {"Si": 0.0, "O": 0.9, "Hf": 0.01, "Gd": 0.09, "V": 0.0}, "lowest_empty_state_shares": {"Si": 0.01, "O": 0.16, "Hf": 0.03, "Gd": 0.03, "V": 0.76}, "threshold_shift_V": 0.239, "largest_force_left_eV_per_angstrom": 0.112, "dopants": {"Gd": {"effective_coordination_number": 5.24, "oxygen_bond_angstrom": 2.278, "share_of_its_oxygens_on_Si": 0.27, "share_of_its_oxygens_on_Hf": 0.7}, "V": {"effective_coordination_number": 3.67, "oxygen_bond_angstrom": 1.721, "share_of_its_oxygens_on_Si": 0.12, "share_of_its_oxygens_on_Hf": 0.38}}, "Si_O_Si_bridges": 44, "oxygens_on_one_Si": 8, "O_O_bonds": 0}, "structure_from_the_learned_potentials": {"cell_angstrom": [10.5, 10.5, 30.0], "elements": "Si O Si O O O O O O Si O O O O Si Si O Si O Si O O O O Si O Si Si O O Si O O Si Si Si O O O Si O Si O O O Si Si Si Si O O O O O O O O O O O Si Si O O Si O O Si O O O O O O O Hf Hf O O Hf O O O Hf O O Hf O Hf O O Hf O Hf O O Hf Hf O O Hf O O Hf O O O O Hf Hf Hf O O O O O Hf O Hf O O O O O O O O Hf Hf O O O Hf Hf Hf O O O O O O Hf Hf O Gd O O Gd O Gd O O O V O O O O O V O O Gd O Gd Gd", "tags": "0001010000110101000111100111100111110110010100100001100100011101111000111121211111212121212121111122121121212222111221222221121112212212122212221111111111111111111111", "positions_angstrom": [[9.522, 5.212, 6.688], [1.116, 10.161, 7.898], [8.882, 2.516, 6.681], [1.384, 10.304, 12.304], [2.77, 6.05, 5.855], [8.331, 2.774, 12.492], [8.828, 3.955, 5.904], [6.67, 3.954, 9.254], [2.35, 8.626, 5.973], [1.227, 9.735, 6.309], [9.654, 3.256, 16.811], [9.443, 5.323, 12.679], [7.623, 1.512, 6.414], [4.508, 8.318, 10.305], [9.323, 7.994, 6.628], [3.379, 4.47, 9.414], [2.025, 3.406, 5.593], [4.542, 7.228, 9.138], [2.175, 1.933, 7.644], [2.629, 0.342, 11.519], [7.851, 0.472, 11.203], [0.844, 1.919, 9.816], [2.713, 2.045, 11.789], [5.944, 7.46, 8.32], [6.15, 8.318, 6.94], [4.055, 10.223, 12.026], [10.273, 6.691, 12.249], [9.625, 8.046, 9.707], [2.696, 0.246, 9.871], [8.635, 5.38, 8.055], [1.447, 2.0, 6.186], [8.017, 8.388, 10.008], [6.017, 2.326, 11.25], [6.702, 8.495, 13.869], [9.379, 3.89, 11.957], [1.484, 2.861, 10.988], [1.71, 0.561, 5.466], [4.243, 3.135, 9.679], [6.132, 8.561, 12.346], [3.375, 7.465, 6.424], [9.518, 6.581, 5.845], [7.212, 1.638, 12.193], [7.717, 8.217, 6.52], [4.273, 5.763, 9.801], [3.365, 7.484, 8.049], [2.111, 4.739, 6.569], [2.725, 6.56, 13.381], [8.258, 4.146, 9.031], [6.875, 0.624, 7.58], [3.033, 4.495, 7.865], [9.944, 7.774, 8.134], [7.917, 9.575, 14.154], [0.345, 3.213, 12.043], [5.924, 9.937, 7.032], [8.842, 2.826, 8.279], [9.996, 9.647, 10.081], [4.935, 7.755, 5.968], [0.576, 4.932, 7.068], [10.242, 9.147, 5.939], [10.252, 6.875, 10.597], [8.384, 10.001, 9.99], [5.767, 2.686, 9.656], [5.98, 1.523, 8.572], [6.981, 6.954, 14.295], [4.592, 8.685, 11.871], [8.991, 4.227, 10.43], [9.675, 7.97, 12.918], [1.67, 0.915, 8.796], [10.326, 1.927, 6.309], [8.086, 10.448, 8.425], [2.106, 4.244, 10.388], [3.665, 7.653, 12.681], [3.376, 1.172, 18.727], [0.108, 3.899, 19.354], [1.465, 4.656, 24.53], [1.395, 10.459, 18.829], [8.471, 6.101, 23.0], [6.906, 9.422, 17.176], [8.178, 3.3, 19.831], [10.15, 7.725, 20.212], [2.844, 4.073, 19.877], [1.461, 1.333, 20.643], [6.714, 2.265, 22.524], [9.976, 2.305, 20.348], [1.459, 2.212, 24.467], [8.673, 6.349, 20.816], [3.214, 3.508, 24.106], [10.333, 6.514, 18.581], [6.715, 3.515, 24.11], [3.229, 6.518, 18.772], [4.968, 9.906, 24.526], [3.412, 2.265, 20.431], [10.212, 7.508, 22.509], [3.193, 7.734, 20.398], [2.727, 9.275, 17.841], [1.416, 6.387, 20.777], [6.731, 0.169, 15.495], [8.456, 10.148, 18.329], [6.718, 10.235, 22.713], [8.471, 9.913, 24.524], [6.737, 2.004, 20.403], [3.218, 4.979, 22.714], [1.532, 8.974, 20.336], [4.734, 5.044, 19.07], [10.215, 10.234, 22.703], [3.943, 3.837, 17.421], [3.213, 2.258, 22.519], [0.548, 9.116, 15.427], [4.969, 0.849, 23.004], [10.218, 8.762, 24.092], [1.466, 0.846, 22.992], [10.207, 2.262, 22.513], [3.457, 5.084, 13.507], [4.877, 8.693, 19.929], [8.59, 0.703, 16.478], [8.467, 2.22, 24.476], [4.969, 6.097, 23.003], [6.794, 0.723, 18.914], [3.22, 8.76, 24.097], [6.729, 7.513, 22.518], [3.222, 7.506, 22.514], [3.22, 10.231, 22.706], [4.962, 4.658, 24.534], [5.031, 5.948, 16.166], [1.712, 5.353, 16.937], [1.468, 7.465, 24.462], [4.945, 1.011, 20.959], [1.481, 5.259, 18.977], [3.344, 2.027, 16.783], [8.478, 7.469, 24.475], [6.718, 4.985, 22.721], [8.395, 8.783, 19.839], [8.466, 0.853, 22.998], [1.468, 6.092, 22.996], [3.276, 5.028, 15.732], [4.961, 2.215, 24.48], [8.489, 1.015, 20.969], [4.974, 7.466, 24.473], [8.468, 4.663, 24.531], [10.217, 4.979, 22.71], [4.79, 6.184, 20.862], [6.724, 8.763, 24.102], [10.214, 3.509, 24.102], [1.469, 9.906, 24.517], [4.493, 3.081, 13.236], [10.428, 9.124, 18.295], [6.57, 5.747, 18.821], [1.349, 7.853, 16.749], [6.414, 1.362, 13.575], [8.659, 4.866, 18.392], [6.023, 4.235, 14.293], [5.582, 9.187, 14.827], [7.666, 5.158, 16.338], [6.476, 5.562, 15.266], [3.257, 3.014, 15.027], [1.4, 1.377, 17.014], [5.246, 3.319, 19.942], [10.323, 1.619, 14.766], [4.972, 0.947, 16.382], [10.13, 1.739, 16.388], [2.538, 6.858, 14.978], [9.995, 1.073, 18.76], [6.739, 7.385, 20.304], [1.337, 6.413, 12.602], [10.248, 9.869, 13.717], [4.944, 9.994, 18.212]]}, "structure_after_r2SCAN": {"cell_angstrom": [10.5, 10.5, 30.0], "elements": "Si O Si O O O O O O Si O O O O Si Si O Si O Si O O O O Si O Si Si O O Si O O Si Si Si O O O Si O Si O O O Si Si Si Si O O O O O O O O O O O Si Si O O Si O O Si O O O O O O O Hf Hf O O Hf O O O Hf O O Hf O Hf O O Hf O Hf O O Hf Hf O O Hf O O Hf O O O O Hf Hf Hf O O O O O Hf O Hf O O O O O O O O Hf Hf O O O Hf Hf Hf O O O O O O Hf Hf O Gd O O Gd O Gd O O O V O O O O O V O O Gd O Gd Gd", "tags": "0001010000110101000111100111100111110110010100100001100100011101111000111121211111212121212121111122121121212222111221222221121112212212122212221111111111111111111111", "positions_angstrom": [[9.522, 5.212, 6.688], [1.116, 10.161, 7.898], [8.882, 2.516, 6.681], [1.454, 10.232, 12.212], [2.77, 6.05, 5.855], [8.356, 2.766, 12.496], [8.828, 3.955, 5.904], [6.67, 3.954, 9.254], [2.35, 8.626, 5.973], [1.227, 9.735, 6.309], [9.78, 3.208, 16.761], [9.506, 5.306, 12.67], [7.623, 1.512, 6.414], [4.481, 8.324, 10.291], [9.323, 7.994, 6.628], [3.382, 4.464, 9.413], [2.025, 3.406, 5.593], [4.542, 7.228, 9.138], [2.175, 1.933, 7.644], [2.689, 0.326, 11.463], [7.921, 0.464, 11.178], [0.831, 1.892, 9.816], [2.721, 2.016, 11.75], [5.944, 7.46, 8.32], [6.15, 8.318, 6.94], [4.116, 10.233, 12.0], [10.347, 6.65, 12.2], [9.655, 8.023, 9.71], [2.756, 0.267, 9.82], [8.635, 5.38, 8.055], [1.447, 2.0, 6.186], [8.048, 8.375, 10.008], [6.071, 2.282, 11.219], [6.76, 8.439, 13.781], [9.402, 3.876, 11.954], [1.49, 2.839, 10.974], [1.71, 0.561, 5.466], [4.256, 3.14, 9.702], [6.173, 8.541, 12.265], [3.375, 7.465, 6.424], [9.518, 6.581, 5.845], [7.272, 1.611, 12.166], [7.717, 8.217, 6.52], [4.274, 5.762, 9.794], [3.365, 7.484, 8.049], [2.111, 4.739, 6.569], [2.795, 6.493, 13.317], [8.258, 4.146, 9.031], [6.875, 0.624, 7.58], [3.033, 4.495, 7.865], [9.944, 7.774, 8.134], [7.97, 9.522, 14.045], [0.358, 3.182, 12.03], [5.924, 9.937, 7.032], [8.842, 2.826, 8.279], [10.034, 9.627, 10.069], [4.935, 7.755, 5.968], [0.576, 4.932, 7.068], [10.242, 9.147, 5.939], [10.292, 6.823, 10.548], [8.424, 9.985, 9.973], [5.776, 2.683, 9.652], [5.98, 1.523, 8.572], [7.061, 6.89, 14.152], [4.622, 8.681, 11.855], [8.991, 4.212, 10.432], [9.76, 7.947, 12.836], [1.67, 0.915, 8.796], [10.326, 1.927, 6.309], [8.086, 10.448, 8.425], [2.096, 4.222, 10.364], [3.717, 7.648, 12.688], [3.473, 1.011, 18.548], [0.171, 3.784, 19.335], [1.54, 4.442, 24.338], [1.466, 10.32, 18.654], [8.545, 5.888, 22.807], [7.058, 9.274, 17.02], [8.251, 3.094, 19.675], [10.237, 7.57, 20.052], [2.922, 3.86, 19.672], [1.54, 1.131, 20.452], [6.788, 2.052, 22.332], [10.036, 2.131, 20.184], [1.533, 1.999, 24.275], [8.766, 6.16, 20.589], [3.289, 3.295, 23.914], [10.47, 6.398, 18.416], [6.79, 3.302, 23.918], [3.293, 6.331, 18.614], [5.043, 9.693, 24.334], [3.502, 2.07, 20.261], [10.287, 7.294, 22.316], [3.249, 7.533, 20.241], [2.765, 9.138, 17.651], [1.504, 6.2, 20.622], [6.829, 0.106, 15.396], [8.539, 10.027, 18.197], [6.793, 10.022, 22.521], [8.546, 9.7, 24.332], [6.803, 1.815, 20.233], [3.293, 4.766, 22.522], [1.61, 8.783, 20.144], [4.796, 4.858, 18.948], [10.29, 10.021, 22.51], [4.107, 3.716, 17.26], [3.288, 2.045, 22.326], [0.609, 9.084, 15.348], [5.043, 0.636, 22.812], [10.293, 8.548, 23.9], [1.541, 0.633, 22.799], [10.282, 2.048, 22.32], [3.536, 5.023, 13.404], [4.899, 8.52, 19.757], [8.664, 0.648, 16.355], [8.541, 2.006, 24.284], [5.043, 5.884, 22.811], [6.845, 0.557, 18.739], [3.294, 8.547, 23.904], [6.803, 7.3, 22.325], [3.297, 7.293, 22.322], [3.295, 10.018, 22.514], [5.037, 4.445, 24.342], [5.108, 5.88, 16.028], [1.789, 5.084, 16.814], [1.542, 7.252, 24.27], [5.022, 0.814, 20.782], [1.556, 5.072, 18.836], [3.456, 1.926, 16.66], [8.553, 7.256, 24.282], [6.792, 4.772, 22.528], [8.508, 8.636, 19.688], [8.541, 0.64, 22.806], [1.542, 5.879, 22.803], [3.36, 4.91, 15.634], [5.036, 2.002, 24.288], [8.561, 0.809, 20.773], [5.048, 7.252, 24.28], [8.542, 4.45, 24.339], [10.292, 4.766, 22.518], [4.847, 6.002, 20.699], [6.798, 8.55, 23.91], [10.288, 3.296, 23.91], [1.544, 9.693, 24.325], [4.554, 2.994, 13.147], [10.485, 9.016, 18.158], [6.607, 5.573, 18.675], [1.348, 7.693, 16.634], [6.48, 1.293, 13.533], [8.727, 4.762, 18.31], [6.108, 4.153, 14.185], [5.651, 9.117, 14.762], [7.772, 5.107, 16.214], [6.564, 5.502, 15.143], [3.307, 2.928, 14.928], [1.505, 1.288, 16.886], [5.314, 3.135, 19.81], [10.418, 1.621, 14.665], [5.076, 0.879, 16.225], [10.229, 1.677, 16.309], [2.584, 6.728, 14.916], [10.09, 0.965, 18.556], [6.798, 7.266, 20.107], [1.417, 6.366, 12.514], [10.302, 9.876, 13.64], [4.995, 9.782, 17.991]]}, "run_times": ["melt and quench of 2 cells with the learned potential PET-MAD, 64 runs (166 atoms): 2,123 to 7,068 s each on 4 vCPUs (AMD EPYC, Intel Xeon).", "r²SCAN relaxation in VASP, 128 runs (166 atoms): 1,186 to 7,533 s each on 16 vCPUs (AMD EPYC, Intel Xeon).", "HSE06 single point in VASP, 4 runs (166 atoms): 1,596 to 2,105 s each on 16 vCPUs (AMD EPYC)."]}